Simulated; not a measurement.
{"formula": "MgGaSi", "space_group": "Pnma", "property": "orbital make-up of the electronic states", "method": {"name": "r²SCAN, with Löwdin's projections of the states", "program": "our DFT code", "known_error": "In our tests on 61 crystals, our DFT code and VASP agreed within 0.05 eV on a centre and 1 point on a share nine times in ten, but another choice of orbitals often changes a share by 10 to 60% of itself, and typically moves a centre by 0.1 eV, or by 0.3 for an early metal's d and 0.7 for a metal's p."}, "notes": ["Our DFT code projects the states on free atoms' orbitals, made orthogonal by Löwdin's method, and our own script averages over energy, so counts and shares are approximate.", "A shell's centre is the mean energy of the middle 80% of its filled states, over all its element's atoms, and its marks are the means around their 10% and 90% points. Its count includes its share of the bonds, so a formally empty shell has one too.", "Energies are from the Fermi level, and states are counted down to −17 eV. A shell may have gaps between its marks, so its centre is a mean and needn't be a level. Weight in a distant band can pull a mark far out, and the centre too.", "Densities of states are of both spins, and are converged to about 5%, except beside narrow peaks and in dips. Those at the Fermi level are averaged over about 0.1 eV, so beside a steep edge they take in its tail.", "The rest of the states lies in shells that aren't named, such as most elements' outer s, or in no orbital, as between the atoms. Most metals' empty p shells aren't projected on, so their neighbours' counts and shares take in part of that weight."], "values": {"filled_shells": {"Ga 4s": {"electrons_per_atom": 1.3, "centre_eV": -6.52, "lower_mark_eV": -10.9, "upper_mark_eV": -1.1}, "Ga 4p": {"electrons_per_atom": 2.3, "centre_eV": -4.64, "lower_mark_eV": -9.7, "upper_mark_eV": -1.1}, "Si 3p": {"electrons_per_atom": 3.3, "centre_eV": -3.61, "lower_mark_eV": -7.6, "upper_mark_eV": -1.0}}, "states_at_the_fermi_level_per_eV_per_atom": 0.26, "mean_states_per_eV_per_atom_in_ranges_from_the_fermi_level": {"−1.5 to 0 eV": 0.3, "−0.3 to 0 eV": 0.25, "0 to 0.3 eV": 0.3, "0 to 1.5 eV": 0.35}, "shares_at_the_fermi_level_percent": {"Si 3p": 27, "Ga 4p": 27, "Ga 4s": 18, "the rest": 28}, "states_at_the_fermi_level_per_eV_per_atom_of_its_element": {"Ga 4s": 0.14, "Ga 4p": 0.21, "Si 3p": 0.21}}, "structure": {"cell": {"a": 6.479, "b": 4.026, "c": 8.224}, "sites": [["Mg", "4c", 0.0246, 0.25, 0.1701], ["Ga", "4c", 0.1573, 0.25, 0.5897], ["Si", "4c", 0.2707, 0.25, 0.891]], "relaxed_in": "r²SCAN", "starting_structure": "a calculated one from the Alexandria database"}, "ground_state": {"method": "r²SCAN", "program": "our DFT code", "energy_above_hull_meV_per_atom": 137, "magnetic_order": "none"}, "notes_on_the_results": {"notes": ["Within 1.5 eV of the Fermi level the density of states, per eV and atom and averaged over about 0.1 eV, is highest (0.51) at +1.15 eV. Within 1.5 eV of the Fermi level it is lowest (0.24) at −0.10 eV."]}, "run_times": {"this_property": ["Our DFT code, r²SCAN single point with density of states (12 atoms, 270 k-points, 1,280-point k-mesh for the density of states): 35 s on 16 vCPUs (Intel Xeon)."]}}